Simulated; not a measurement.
{"formula": "HfTaNb6", "space_group": "Amm2", "property": "plasma frequency and Fermi velocity", "method": {"name": "r²SCAN", "program": "The DFT code and BoltzTraP2 26.3.1", "known_error": "In our tests on 28 metals, its plasma frequencies missed the measured ones by 13% in the median and were mostly too high, most of all in the magnets Fe and FeSn, at 1.7 and 2.6 times the measured."}, "notes": ["BoltzTraP2 interpolated the bands from 11600 irreducible k-points. The sums over the Fermi surface are at 300 K, without spin–orbit coupling. The plasma frequency is Drude's, unscreened. All electrons are taken to have one mean free path λ, which isn't calculated. Correlations that make electrons heavier are left out."], "values": {"plasma_frequency_eV": 5.95, "rms_fermi_velocity_1e5_m_per_s": 4.27, "resistivity_times_mean_free_path_1e-16_ohm_m2": 6.71, "lowest_plasma_frequency_eV": 5.49, "highest_plasma_frequency_eV": 6.52, "resistivity_times_mean_free_path_along_best_axis_1e-16_ohm_m2": 5.44, "resistivity_times_mean_free_path_along_worst_axis_1e-16_ohm_m2": 7.67}, "structure": {"cell": {"a": 4.627, "b": 6.722, "c": 9.512}, "sites": [["Hf", "2a", 0, 0, 0], ["Ta", "2b", 0.5, 0, 0.2344], ["Nb", "2a", 0, 0, 0.4899], ["Nb", "2b", 0.5, 0, 0.7492], ["Nb", "4d", 0, 0.2448, 0.7438], ["Nb", "4e", 0.5, 0.2334, 0.4927]], "relaxed_in": "r²SCAN", "starting_structure": "a calculated one from the Alexandria database"}, "ground_state": {"method": "r²SCAN", "program": "dft", "energy_above_hull_meV_per_atom": 38, "magnetic_order": "none"}, "notes_on_the_results": {"notes": ["The plasma frequency is 6.52 eV along b, 5.78 along a and 5.49 along c, with a root mean square of 5.95. On their own k-mesh, these sums have 1.38 states per eV and atom at the Fermi level.", "The resistivity times λ is 5.44 × 10⁻¹⁶ Ω m² along b, 7.53 along a and 7.67 along c, with a harmonic mean of 6.71."]}, "run_times": {"this_property": ["r²SCAN single point with band energies (8 atoms, 288 k-points, bands at 96 k-points): 23 s on 4 vCPUs (AMD EPYC).", "r²SCAN single point with band energies, 19 runs (8 atoms, 288 k-points): from 16 s (bands at 320 k-points) to 59 s (bands at 1,450 k-points) on 16 vCPUs (AMD EPYC), summing to 11 min.", "BoltzTraP2, band interpolation and Boltzmann transport, 4 runs (8 atoms, 10 bands): from 5 s (96 irreducible k-points) to 23 s (1,596 irreducible k-points) on 4 vCPUs (AMD EPYC), summing to 45 s.", "BoltzTraP2, band interpolation and Boltzmann transport, 2 runs (8 atoms, 10 bands): 66 s (4,116 irreducible k-points) and 11 min (11,600 irreducible k-points) on 32 vCPUs (AMD EPYC).", "Together these used 9.2 vCPU-hours."]}}